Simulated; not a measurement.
{"formula": "LiTlMoF6", "space_group": "C2", "property": "relaxed structure and formation energy", "method": {"name": "r²SCAN+U (U = 2.7 eV on Mo)", "program": "our DFT code", "known_error": "On oxides and halides with a U in our tests, it missed measured formation enthalpies by 0.03 eV per atom and volumes by 1% on average. Its competing phases and elements may have used any of our builds. Put on one zero, their energies agreed within 0.13 meV per atom in nine of ten, but about one magnetic run in fifty ended in another state."}, "notes": ["The values with spin–orbit coupling rest on a further run, with no atom moved and the spins started along c. All the others leave it out. In our tests on six compounds, our DFT code and VASP differed by 0.01 eV per atom on average in the coupling's effect on the formation energy.", "The hull is built from a list of measured and predicted phases of these elements, in the same method. Most of those were relaxed by a learned potential and then loosely by DFT, which in a few left the potential's cell as it was.", "The energies of the metals with a U, and of O₂, F₂ and Cl₂, each have a shift that is fitted to measured formation enthalpies.", "In our tests on fluorides of Cr and Co, the method favoured the metal's higher valence by about 0.2 eV per metal atom, which bears on the energy above the hull.", "A label such as F1 counts that element's sites, in the structure's order.", "The formation energy is relative to bcc Li, hcp Tl, Mo's fitted energy and F₂'s fitted energy.", "Our list of phases has no other structure of this formula, so none was compared.", "The gap in r²SCAN+U may be too narrow, but a U on Mo or W can also open a gap in a crystal that is really a metal.", "r²SCAN+U can choose the wrong magnetic order, or give one to a crystal that really has none."], "caution": "Some of these results are doubtful; see the notes after them.", "structure": {"cell": {"a": 5.446, "b": 9.051, "c": 6.053, "beta": 91.26}, "sites": [["Li", "2a", 0, 0, 0], ["Tl", "2b", 0, 0.3135, 0.5], ["Mo", "2a", 0, 0.6568, 0], ["F", "4c", 0.1308, 0.8234, 0.174], ["F", "4c", 0.1846, 0.5214, 0.1873], ["F", "4c", 0.1942, 0.143, 0.1788]], "relaxed_in": "r²SCAN+U (U = 2.7 eV on Mo)", "before_relaxation": {"source": "a calculated one from the Alexandria database", "space_group": "C2", "cell": {"a": 5.573, "b": 9.361, "c": 6.067, "beta": 90.62}, "sites": [["Li", "2a", 0, 0, 0], ["Tl", "2b", 0, 0.3197, 0.5], ["Mo", "2a", 0, 0.6603, 0], ["F", "4c", 0.1258, 0.8238, 0.1807], ["F", "4c", 0.1822, 0.5237, 0.1877], ["F", "4c", 0.1949, 0.146, 0.1797]]}}, "values": {"formation_energy_eV_per_atom": -2.697, "energy_above_hull_meV_per_atom": 24, "band_gap_eV": 2.01, "gap_is_direct": false, "least_direct_gap_eV": 2.02, "density_g_per_cm3": 4.69, "volume_Å3_per_atom": 16.57, "magnetic_order": "ferromagnetic", "kind_of_order_is_decided_in_this_method": false, "net_moment_μB_per_formula_unit": 2.0, "formation_energy_with_spin_orbit_eV_per_atom": -2.674, "band_gap_with_spin_orbit_eV": 2.01, "dimensions_of_bonding": 3, "is_polar": true, "nearest_neighbours_Å": {"Mo–F": 1.94, "Li–F": 1.98, "Tl–F": 2.72}, "neighbours": {"Li": "6 F (2 at 1.98, 2 at 2.03 and 2 at 2.09 Å) [LiF₆ octahedron, angles 76 to 98°]", "Tl": "6 F (2 at 2.72, 2 at 2.79 and 2 at 2.87 Å) [TlF₆ octahedron, angles 76 to 111°]", "Mo": "6 F (2 at 1.94, 2 at 1.96 and 2 at 2.01 Å) [MoF₆ octahedron, angles 80 to 101°]", "F1": "1 Mo at 1.96 Å, 1 Li at 2.03 Å and 1 Tl at 2.79 Å", "F2": "1 Mo at 1.94 Å, 1 Li at 2.09 Å and 1 Tl at 2.87 Å", "F3": "1 Li at 1.98 Å, 1 Mo at 2.01 Å and 1 Tl at 2.72 Å"}, "shortest_distances_of_other_pairs_Å": {"Li–Mo": 3.07}, "lowest_mixture_of_other_formulas": [{"formula": "Li2MoF6", "space_group": "P4_2/mnm", "share_of_atoms": 0.5, "formation_energy_eV_per_atom": -2.978, "structure_is_from": "the Materials Project"}, {"formula": "Tl2MoF6", "space_group": "P-1", "share_of_atoms": 0.5, "formation_energy_eV_per_atom": -2.464, "structure_is_from": "OQMD"}], "energy_above_that_mixture_meV_per_atom": 24}, "notes_on_the_results": {"notes": ["DFT reaches this structure both by itself and after a learned potential has taken the relaxation's first steps. No distortion of lower symmetry was looked for, except any that an order of spins or orbitals brings, so the crystal may be unstable against one.", "The lowest orders that were compared lie within 1 meV per magnetic atom of each other, so in this method the crystal would order only below about 10 K, if at all, unless other pairs of spins couple more strongly.", "Through its 6 F, Li shares edges with 3 Mo, and corners with 6 Tl. Through its 6 F, Tl shares corners with 6 Li and 6 Mo. Through its 6 F, Mo shares edges with 3 Li, and corners with 6 Tl.", "The magnetic order is undecided, since the lowest states are too close to rank with confidence.", "The gap depends on the order: in r²SCAN+U and on the same k-points, another state, with opposed spins and no net moment, has a gap that is 0.13 eV wider.", "Occupations of the d shells' natural orbitals, out of 1 for each spin, with U = 2.7 eV on Mo: Mo, majority 0.98 × 2, 0.31, 0.28, 0.23 and minority 0.27 × 2, 0.18, 0.14 × 2.", "The electrons with a U may settle in several states, and this is the lowest that a search found in this cell.", "The band gap is indirect, from a point near k = (0.48, 0.03, 0.11) to the zone-boundary point k = (0, 1, 0.5). Both edges of the gap belong to the majority spin. The least direct gap within one spin lies at the zone-boundary point k = (0, 1, 0.5). Here k is in the reciprocal axes of the conventional cell."]}, "run_times": {"relaxation_and_ground_state": ["The learned potential PET-MAD, first guess at the structure, which DFT may not use (9 atoms): 11 s on 4 vCPUs (Intel Xeon).", "Our DFT code, r²SCAN+U single point, 15 runs: from 11 s (9 atoms, 60 k-points, light settings) to 41 s (9 atoms, 60 k-points, spin-polarised) on 4 vCPUs (Intel Xeon), summing to 5.6 min.", "Our DFT code, r²SCAN+U single point, 2 runs (18 atoms, spin-polarised, light settings): 13 s (48 k-points) and 16 s (54 k-points) on 16 vCPUs (Intel Xeon).", "Our DFT code, r²SCAN+U search for the lowest filling of the orbitals, 3 runs (9 atoms, 3×3×3 k-mesh, spin-polarised, light settings): 15 s to 1.9 min each on 4 vCPUs (Intel Xeon), summing to 3.3 min.", "Our DFT code, r²SCAN+U relaxation, 3 runs (spin-polarised): from 29 s (9 atoms, 240 k-points, 2 steps) to 37 s (18 atoms, 120 k-points, 2 steps) on 16 vCPUs (Intel Xeon), summing to 1.7 min.", "Our DFT code, r²SCAN+U relaxation (9 atoms, 45 k-points, spin-polarised, 7 steps): 36 s on 4 vCPUs (Intel Xeon).", "Our DFT code, r²SCAN+U single point with band energies, 3 runs (9 atoms, 240 k-points, spin-polarised): from 16 s (bands at 45 k-points) to 26 s (bands at 136 k-points) on 16 vCPUs, summing to 62 s.", "Our DFT code, r²SCAN+U single point with band energies (9 atoms, 45 k-points, bands at 14 k-points, spin-polarised): 26 s on 4 vCPUs (Intel Xeon).", "Our DFT code, r²SCAN+U+SOC single point with band energies (9 atoms, 45 k-points, bands at 14 k-points): 19 s on 16 vCPUs (Intel Xeon).", "Together these used 97 vCPU-minutes."]}}